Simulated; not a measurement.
{"formula": "LiLaSbH", "space_group": "P4/nmm", "property": "relaxed structure and formation energy", "method": {"name": "r²SCAN", "program": "dft", "known_error": "On compounds other than oxides and halides in our tests, it missed measured formation enthalpies by 0.06 eV per atom and volumes by 1.6% on average. Its competing phases and elements may have used any of our builds. Put on one zero, their energies agreed within 0.13 meV per atom in nine of ten, but about one magnetic run in fifty ended in another state."}, "notes": ["A learned potential took the relaxation's first steps, and DFT finished it. No distortion of lower symmetry was looked for, except any that an order of spins or orbitals brings, so the crystal may be unstable against one.", "The values with spin–orbit coupling rest on a further run, with no atom moved. All the others leave it out.", "The hull is built from a list of measured and predicted phases of these elements, in the same method. Most of those were relaxed by a learned potential and then loosely by DFT, which in a few left the potential's cell as it was.", "The formation energy leaves out zero-point energy, which matters with so much hydrogen.", "The formation energy is relative to bcc Li, double hcp La, rhombohedral Sb and H₂ molecules."], "caution": "Some of these results are doubtful; see the notes after them.", "values": {"formation_energy_eV_per_atom": -1.041, "energy_above_hull_meV_per_atom": 21, "cohesive_energy_eV_per_atom": 3.64, "band_gap_eV": 0.4, "gap_is_direct": false, "least_direct_gap_eV": 0.43, "density_g_per_cm3": 5.53, "volume_Å3_per_atom": 20.16, "magnetic_order": "none", "formation_energy_with_spin_orbit_eV_per_atom": -1.042, "band_gap_with_spin_orbit_eV": 0.33, "least_direct_gap_with_spin_orbit_eV": 0.37, "dimensions_of_bonding": 3, "is_polar": false, "nearest_neighbours_Å": {"La–H": 2.48, "Li–Sb": 2.81}, "neighbours": {"Li": "4 Sb at 2.81 Å and 4 Li at 3.10 Å", "La": "4 H at 2.48 Å, 5 Sb (4 at 3.36 and 1 at 3.59 Å), 4 Li at 3.75 Å and 4 La at 3.86 Å", "Sb": "4 Li at 2.81 Å and 5 La (4 at 3.36 and 1 at 3.59 Å)", "H": "4 La at 2.48 Å [HLa₄ tetrahedron, angles 102 to 125°]"}, "lowest_mixture_of_other_formulas": [{"formula": "LiH", "space_group": "Fm-3m", "share_of_atoms": 0.5, "formation_energy_eV_per_atom": -0.468, "structure_is_from": "the Materials Project"}, {"formula": "LaSb", "space_group": "Fm-3m", "share_of_atoms": 0.5, "formation_energy_eV_per_atom": -1.534, "structure_is_from": "the Materials Project"}], "energy_above_that_mixture_meV_per_atom": -39}, "structure": {"origin_choice": 2, "cell": {"a": 4.385, "c": 8.389}, "sites": [["Li", "2a", 0.75, 0.25, 0], ["La", "2c", 0.25, 0.25, 0.3627], ["Sb", "2c", 0.25, 0.25, 0.7909], ["H", "2b", 0.75, 0.25, 0.5]], "relaxed_in": "r²SCAN", "before_relaxation": {"source": "a calculated one from the Alexandria database", "space_group": "P4/nmm", "origin_choice": 2, "cell": {"a": 4.392, "c": 8.3}, "sites": [["Li", "2a", 0.75, 0.25, 0], ["La", "2c", 0.25, 0.25, 0.3631], ["Sb", "2c", 0.25, 0.25, 0.7895], ["H", "2b", 0.75, 0.25, 0.5]]}}, "notes_on_the_results": {"notes": ["With a gap as narrow as this crystal's, r²SCAN can put the wrong valley lowest, as it does in Ge.", "Through its 4 H, La shares edges with 4 La, and corners with 4 La (La–H–La 125°). That count leaves out Li and Sb.", "The crystal lies 21 meV per atom above another structure of this formula, one from our own calculations in space group P-6m2. That structure has a formation energy of −1.062 eV per atom and 19.4 Å³ per atom, and is listed with 4 atoms in its primitive cell. On its own mesh of k-points, that structure's gap is 1.4 eV in r²SCAN.", "No moments survive from a start with parallel spins.", "The band gap is indirect, from Z to Γ. The least direct gap lies at Z.", "Spin–orbit coupling changes the gap by at most a third, and on average narrows the direct gaps by under a third of the least one, so the bands are taken not to be inverted by it.", "In r²SCAN, a gap as narrow as this crystal's is often half the real one, or less."]}, "run_times": {"relaxation_and_ground_state": ["The learned potential PET-MAD, first guess at the structure, which DFT may not use (8 atoms): 9 s on 4 vCPUs (AMD EPYC).", "r²SCAN single point, 6 runs (8 atoms): from 4 s (64 k-points) to 10 s (216 k-points) on 4 vCPUs (Intel Xeon), summing to 46 s.", "r²SCAN relaxation (8 atoms, 128 k-points, 7 steps): 14 s on 4 vCPUs (Intel Xeon).", "r²SCAN single point with band energies, 2 runs (8 atoms, 150 k-points): 10 s (bands at 19 k-points) and 15 s (bands at 98 k-points) on 4 vCPUs (Intel Xeon).", "r²SCAN+SOC single point with band energies (8 atoms, 64 k-points, bands at 12 k-points): 17 s on 4 vCPUs (Intel Xeon).", "r²SCAN+SOC single point with band energies (8 atoms, 64 k-points, with a search for the band edges over many further k-points): 6 s on 16 vCPUs (Intel Xeon).", "Together these used 9.0 vCPU-minutes."]}}